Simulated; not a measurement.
{"formula": "CoIr", "space_group": "P2/m", "property": "Bader charges", "method": {"name": "r²SCAN, with Bader's analysis of the density", "program": "our DFT code", "known_error": "In our tests on over 100 crystals, our DFT code's and VASP's mean charges of an element differed by 0.01 e in the median, and by about 0.3 e at most, in perchlorates, where our DFT code's match a calculation with all the electrons."}, "notes": ["A Bader charge is not an oxidation state: in a salt it's usually smaller, and in an alloy it also counts how the atoms share the space.", "Our own script averages the atoms' charges, and gives any maximum of the density on a bond between two like atoms of a non-metal or metalloid to those atoms.", "Electrons between the atoms, as in an electride, count as an atom's unless the density has a maximum there.", "The values leave out spin–orbit coupling.", "The remaining notes are on the crystal's structure and ground state.", "r²SCAN puts the magnetic metals Cr, Fe and Co too low in energy beside many of their compounds, so one that has been made can seem unstable, most of all where that element is among its competing phases.", "r²SCAN can give a metal moments that are too large, or that the real one lacks, and can choose the wrong order."], "caution": "The crystal's structure or ground state is in some doubt; see the notes after the results.", "structure": {"cell": {"a": 4.461, "b": 2.693, "c": 12.678, "beta": 95.58}, "sites": [["Co", "2m", 0.0952, 0, 0.25], ["Co", "2m", 0.1847, 0, 0.5819], ["Co", "2m", 0.2906, 0, 0.915], ["Ir", "2n", 0.2078, 0.5, 0.0842], ["Ir", "2n", 0.298, 0.5, 0.4167], ["Ir", "2n", 0.3875, 0.5, 0.7477]], "relaxed_in": "r²SCAN", "starting_structure": "a calculated one from the Alexandria database"}, "values": {"mean_charges_e": {"Co": 0.45, "Ir": -0.45}, "mean_basin_volumes_Å3": {"Co": 9.5, "Ir": 15.8}}, "ground_state": {"method": "r²SCAN", "program": "our DFT code", "energy_above_hull_meV_per_atom": 52, "magnetic_order": "antiferromagnetic"}, "notes_on_the_results": {"notes": ["The remaining notes are on the crystal's structure and ground state.", "Another structure of this formula, one from the Materials Project in space group P-6m2, lies 41 meV per atom below the crystal."]}, "run_times": {"this_property": ["Our DFT code, r²SCAN single point with Bader charges (24 atoms, 270 k-points, spin-polarised): 2.8 min on 16 vCPUs (Intel Xeon)."]}}